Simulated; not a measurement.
{"series": "Capture at the levels of Ta_Hf–H_i in monoclinic HfO₂", "what_changes": "the charge", "about": "These values are gathered from the members' own records, and the series may have further members that aren't given here. A pair of members is compared in the methods that have both. The methods disagree on it if two put it in opposite orders, each by more than any stated margin, and it's otherwise too close to tell if one is within that margin. Signs are counted likewise. A percentage is null where the mean size is within the margin. Agreement between methods doesn't show that they're right.", "quantities": [{"quantity": "the level above the valence band, in eV", "methods_and_checks": ["DFT, in supercells of 120 to 224 sites, with the screened hybrid HSE06, r²SCAN with 1/ε∞ of exact exchange (DD-r²SCAN), the middle-range hybrid HISS and plain r²SCAN. Each has its own band edges and its own curves, along the line between the two charges' minima. A small v is a vacancy. HSE06's levels passed their lab check, missing 55 measured ones, mostly in Si, Ge and GaN, by 0.13 eV on average (10% of the gap), while HISS's and r²SCAN's failed it. HSE06's differences within a host missed by 0.14 eV, nearly their own mean size, its only three in oxides were about 0.4 eV too shallow, and no gate oxide or silicon nitride was checked."], "members": [{"member": "(+2/+1)", "note": "+1 is never the stable charge. Its own record has further notes.", "HSE06": 4.38, "DD-r²SCAN": 4.76, "HISS": 4.87, "r²SCAN": 3.67}, {"member": "(+1/0)", "note": "+1 is never the stable charge. Its own record has further notes.", "HSE06": 2.95, "DD-r²SCAN": 3.42, "HISS": 3.68, "r²SCAN": 2.03}, {"member": "(0/-1)", "HSE06": 5.0, "DD-r²SCAN": 5.4, "HISS": 5.56, "r²SCAN": 4.25}], "agreement": {"margin": 0.03, "all methods": {"on_each_member's_sign": {"agree": 3, "disagree": 0}, "on_each_pair's_order": {"agree": 3, "disagree": 0}}, "DD-r²SCAN against HSE06": {"on_each_member's_sign": {"agree": 3, "disagree": 0}, "on_each_pair's_order": {"agree": 3, "disagree": 0}, "mean_difference": 0.417, "mean_absolute_difference_as_percent_of_the_mean_size": 10.1, "mean_absolute_difference_in_changes_between_members_as_percent_of_their_mean_size": 4.4}, "HISS against HSE06": {"on_each_member's_sign": {"agree": 3, "disagree": 0}, "on_each_pair's_order": {"agree": 3, "disagree": 0}, "mean_difference": 0.593, "mean_absolute_difference_as_percent_of_the_mean_size": 14.4, "mean_absolute_difference_in_changes_between_members_as_percent_of_their_mean_size": 11.7}, "r²SCAN against HSE06": {"on_each_member's_sign": {"agree": 3, "disagree": 0}, "on_each_pair's_order": {"agree": 3, "disagree": 0}, "mean_difference": -0.793, "mean_absolute_difference_as_percent_of_the_mean_size": 19.3, "mean_absolute_difference_in_changes_between_members_as_percent_of_their_mean_size": 10.2}}}, {"quantity": "the mean of the two charges' relaxation energies, in eV", "methods_and_checks": ["DFT, in supercells of 120 to 224 sites, with the screened hybrid HSE06, r²SCAN with 1/ε∞ of exact exchange (DD-r²SCAN), the middle-range hybrid HISS and plain r²SCAN. Each has its own band edges and its own curves, along the line between the two charges' minima. A small v is a vacancy. These missed their lab check: 20 in HSE06, mostly in GaN, were too large by 0.17 eV on average (53% of their mean), as an offset and not a factor, though changes within a host were good to 28%."], "members": [{"member": "(+2/+1)", "note": "+1 is never the stable charge. Its own record has further notes. r²SCAN's rests on an extended curve.", "HSE06": 0.88, "DD-r²SCAN": 0.94, "HISS": 0.97, "r²SCAN": 0.81}, {"member": "(+1/0)", "note": "+1 is never the stable charge. Its own record has further notes. r²SCAN's rests on an extended curve.", "HSE06": 2.71, "DD-r²SCAN": 2.87, "HISS": 2.98, "r²SCAN": 2.48}, {"member": "(0/-1)", "note": "r²SCAN's rests on an extended curve.", "HSE06": 0.87, "DD-r²SCAN": 0.93, "HISS": 0.98, "r²SCAN": 0.74}], "agreement": {"margin": 0.03, "all methods": {"on_each_member's_sign": {"agree": 3, "disagree": 0}, "on_each_pair's_order": {"disagree": 0}}, "DD-r²SCAN against HSE06": {"on_each_member's_sign": {"agree": 3, "disagree": 0}, "on_each_pair's_order": {"disagree": 0}, "mean_difference": 0.0933, "mean_absolute_difference_as_percent_of_the_mean_size": 6.3, "mean_absolute_difference_in_changes_between_members_as_percent_of_their_mean_size": 5.4}, "HISS against HSE06": {"on_each_member's_sign": {"agree": 3, "disagree": 0}, "on_each_pair's_order": {"disagree": 0}, "mean_difference": 0.157, "mean_absolute_difference_as_percent_of_the_mean_size": 10.5, "mean_absolute_difference_in_changes_between_members_as_percent_of_their_mean_size": 9.8}, "r²SCAN against HSE06": {"on_each_member's_sign": {"agree": 3, "disagree": 0}, "on_each_pair's_order": {"disagree": 0}, "mean_difference": -0.143, "mean_absolute_difference_as_percent_of_the_mean_size": 9.6, "mean_absolute_difference_in_changes_between_members_as_percent_of_their_mean_size": 8.7}}}, {"quantity": "the classical barrier to capturing an electron, in eV, where the level is in the gap and the curves give one under 2.5", "methods_and_checks": ["DFT, in supercells of 120 to 224 sites, with the screened hybrid HSE06, r²SCAN with 1/ε∞ of exact exchange (DD-r²SCAN), the middle-range hybrid HISS and plain r²SCAN. Each has its own band edges and its own curves, along the line between the two charges' minima. A small v is a vacancy. These missed their lab check: half of 16 in HSE06 were 0.12 to 2.3 eV where the measured activation energy is under 0.09, so a high one doesn't show that the real capture is slow."], "members": [{"member": "(+2/+1)", "note": "+1 is never the stable charge. Its own record has further notes. HSE06's, DD-r²SCAN's and r²SCAN's rest on an extended curve.", "HSE06": 0.08, "r²SCAN": 0.01}, {"member": "(+1/0)", "note": "+1 is never the stable charge. Its own record has further notes. r²SCAN's rests on an extended curve."}, {"member": "(0/-1)", "note": "DD-r²SCAN's, HISS's and r²SCAN's rest on an extended curve.", "HSE06": 0.01, "DD-r²SCAN": 0.02, "HISS": 0.0, "r²SCAN": 0.05}]}, {"quantity": "the classical barrier to capturing a hole, in eV, where the level is in the gap and the curves give one under 2.5", "methods_and_checks": ["DFT, in supercells of 120 to 224 sites, with the screened hybrid HSE06, r²SCAN with 1/ε∞ of exact exchange (DD-r²SCAN), the middle-range hybrid HISS and plain r²SCAN. Each has its own band edges and its own curves, along the line between the two charges' minima. A small v is a vacancy. These missed their lab check: half of 16 in HSE06 were 0.12 to 2.3 eV where the measured activation energy is under 0.09, so a high one doesn't show that the real capture is slow."], "members": [{"member": "(+2/+1)", "note": "+1 is never the stable charge. Its own record has further notes. HSE06's is over 2.5."}, {"member": "(+1/0)", "note": "+1 is never the stable charge. Its own record has further notes. r²SCAN's rests on an extended curve.", "r²SCAN": 0.02}, {"member": "(0/-1)", "note": "HSE06's is over 2.5."}]}]}